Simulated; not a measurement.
{"material": "amorphous SiO₂/largely crystalline HfO₂ with an oxide layer of 50% Eu and 50% Nb", "family": "dipole layers between amorphous silica and largely crystalline hafnia", "design": {"dopant": "Eu", "codopant": "Nb", "share": 50}, "added_cations_1e14_per_cm2": {"Eu": 3.63, "Nb": 3.63}, "method": "Learned potentials made this structure. NEP89 quenched the two films, and PET-MAD relaxed them, and then, with every mass set to 25 u, melted the middle of the stack at 5000 K, held it at 3200 K for 4.5 ps, cooled it to 1400 K in 9 ps and then to 100 K, and relaxed it. r²SCAN in VASP at 420 eV (PAW, Γ point, dipole correction) then relaxed it for up to 12 steps, towards 0.12 eV/Å. Atoms tagged 0 stayed where the potentials put them, and those tagged 2 moved as one body. A threshold shift is the vacuum step of a blank, which is the same stack with a layer of HfO₂, less this stack's. The learned potential is poor for open 4f shells, so it melted Y in place of Eu, and only the DFT relaxation tells the two apart. There Eu is trivalent, with its 4f electrons held in the core, so their levels are left out of the gap. Our DFT code has no PAW file of Eu, Gd or Yb with 4f in the core, so VASP calculated these cells. The undoped ones are our DFT code's.", "check_against_measurements": "This method missed its check: for six elements, differences between mean shifts were 0.32 V off, where 0.25 was allowed and predicting no change gives 0.44. That supports a large change's direction, and not its size. The other quantities are unchecked. No measured shift was compared for Eu. No measured shift was compared for Nb.", "limits": "There is no silicon channel, gate metal or fixed charge, and the layer was put at the interface by hand. The potentials have no explicit long-range electrostatics. PET-MAD's energies favour large dipoles more than r²SCAN's do, so it probably exaggerates differences between layers. The slab's free faces can set its gap. The melt's height is fixed by an assumed volume for each oxide, which the added thickness mostly repeats.", "note": "This is one small glass. Its step scatters from glass to glass by 0.6 to 1.2 V, depending on the layer, so only the mean of many is a prediction. A state's shares are of its weight inside VASP's PAW spheres, and another division would give other shares.", "zero_of_the_shifts": "The blank only adds HfO₂ to HfO₂, which should shift nothing, yet its vacuum step lies 0.26 ± 0.05 V from that of the stack with no layer, for an unknown cause. So the zero of these shifts is unsure by about that much, and those from the blank were mostly more negative than the measured ones. This layer's mean shift is negative from the blank and positive from the stack with no layer, so the calculation doesn't show which way it moves a threshold.", "threshold_shift_of_all_cells_V": {"mean": -0.213, "standard_error": 0.067, "cells": 127, "mean_from_the_stack_with_no_layer": 0.052}, "r2SCAN": {"vacuum_step_hafnia_less_silica_eV": -2.367, "slab_gap_eV": 2.272, "highest_filled_state_shares": {"Si": 0.0, "O": 0.94, "Hf": 0.0, "Nb": 0.0, "Eu": 0.06}, "lowest_empty_state_shares": {"Si": 0.0, "O": 0.16, "Hf": 0.07, "Nb": 0.76, "Eu": 0.0}, "threshold_shift_V": 0.345, "largest_force_left_eV_per_angstrom": 0.436, "dopants": {"Eu": {"effective_coordination_number": 5.64, "oxygen_bond_angstrom": 2.304, "share_of_its_oxygens_on_Si": 0.33, "share_of_its_oxygens_on_Hf": 0.44}, "Nb": {"effective_coordination_number": 4.75, "oxygen_bond_angstrom": 1.942, "share_of_its_oxygens_on_Si": 0.11, "share_of_its_oxygens_on_Hf": 0.63}}, "Si_O_Si_bridges": 44, "oxygens_on_one_Si": 8, "O_O_bonds": 0}, "structure_from_the_learned_potentials": {"cell_angstrom": [10.5, 10.5, 30.0], "elements": "Si O Si O Si O Si Si O O O Si O Si O O O Si O O O O Si O Si O O O O Si O O O O O O Si Si Si Si Si O O O O O Si O O O O O O O O O Si O O O Si Si O O O Si O Si O O Si Si O O Hf Hf O O Hf O Hf O O O O Hf Hf O Hf O Hf O O Hf O O O O O Hf O Hf O O O O Hf O O O O Hf O O Hf O O Hf Hf O O Hf O Hf Hf O Hf O O O Hf O O O Hf O O O O O O Hf Hf O Nb O Eu O O O Nb O O O O Nb Eu O O Eu O Eu O O O O Nb O", "tags": "010100001111110111111101100110010010111010000111100000100001010011010010121221122121122112221112211121211111221211112211122212121221221222121222111111111111111111111111", "positions_angstrom": [[3.743, 9.258, 7.522], [6.276, 4.672, 9.646], [0.996, 9.025, 6.68], [5.456, 2.962, 11.291], [5.669, 6.847, 7.688], [3.729, 0.395, 7.735], [1.188, 6.043, 6.361], [9.689, 3.949, 6.13], [4.542, 9.419, 13.851], [1.301, 8.178, 13.602], [0.638, 2.157, 11.391], [8.697, 1.219, 9.548], [1.121, 8.521, 10.868], [2.133, 5.026, 11.102], [6.398, 7.084, 9.113], [6.344, 10.402, 15.334], [4.19, 3.658, 13.488], [8.504, 5.342, 12.737], [0.674, 4.9, 10.188], [8.693, 10.459, 10.577], [7.451, 5.004, 13.981], [1.841, 4.182, 12.529], [3.985, 4.706, 6.482], [9.006, 1.346, 12.74], [2.674, 4.107, 13.931], [5.349, 4.508, 5.557], [6.988, 3.467, 7.39], [8.823, 2.585, 10.399], [3.24, 1.727, 11.881], [10.188, 5.199, 8.795], [9.614, 4.097, 7.757], [1.442, 0.001, 12.562], [8.946, 6.193, 9.08], [3.477, 3.138, 6.721], [2.719, 6.423, 11.656], [4.702, 2.614, 8.803], [4.568, 2.417, 12.511], [5.876, 10.364, 13.772], [4.94, 3.744, 9.96], [4.295, 1.884, 7.418], [9.621, 2.56, 11.816], [2.595, 9.152, 6.373], [4.532, 5.652, 7.733], [8.241, 4.316, 5.424], [0.747, 9.041, 8.291], [3.437, 4.353, 10.272], [0.746, 9.053, 12.372], [9.485, 6.451, 13.277], [9.637, 9.215, 12.645], [8.18, 1.117, 6.386], [0.695, 7.567, 6.014], [9.844, 1.242, 8.395], [0.072, 10.287, 6.192], [0.232, 5.026, 5.543], [1.987, 0.277, 10.017], [2.716, 5.594, 5.957], [6.854, 4.629, 6.239], [5.634, 1.477, 6.606], [7.288, 1.22, 8.797], [5.431, 1.356, 13.344], [9.772, 1.103, 6.744], [8.567, 10.367, 12.211], [5.046, 8.304, 7.185], [3.22, 8.6, 8.915], [7.715, 5.884, 11.393], [7.364, 5.917, 9.806], [6.85, 6.189, 6.749], [1.782, 9.212, 9.548], [0.929, 5.877, 7.972], [10.278, 2.436, 5.946], [1.846, 1.086, 11.435], [7.044, 1.832, 7.301], [3.996, 9.974, 18.897], [3.058, 3.083, 22.563], [5.392, 1.369, 19.079], [1.809, 6.575, 24.149], [5.913, 4.83, 24.573], [1.508, 3.019, 18.668], [2.918, 3.155, 20.475], [0.663, 4.826, 24.576], [1.81, 3.077, 24.149], [4.212, 1.347, 20.818], [8.308, 3.077, 22.564], [6.877, 8.39, 20.666], [6.617, 10.192, 18.757], [9.721, 8.325, 23.045], [7.06, 3.078, 24.15], [4.525, 1.427, 17.1], [2.898, 6.537, 20.42], [0.665, 8.326, 24.57], [4.472, 8.329, 23.045], [5.587, 10.079, 22.76], [4.144, 8.315, 20.897], [5.586, 4.902, 18.849], [1.676, 8.263, 20.501], [0.665, 1.328, 24.572], [8.307, 6.581, 22.563], [9.509, 1.187, 20.77], [6.613, 3.017, 18.828], [5.419, 8.295, 19.138], [3.106, 4.831, 24.522], [8.023, 6.602, 20.46], [0.335, 6.574, 22.76], [2.288, 3.035, 15.107], [4.199, 4.835, 20.867], [1.549, 6.385, 18.688], [8.014, 10.012, 20.356], [9.445, 8.33, 20.897], [0.338, 3.078, 22.759], [3.056, 10.077, 22.562], [4.194, 6.587, 18.891], [9.722, 4.826, 23.046], [0.701, 8.402, 17.168], [9.484, 6.486, 18.985], [2.943, 2.643, 16.953], [6.715, 6.659, 18.906], [8.357, 1.331, 24.521], [1.808, 10.076, 24.147], [0.15, 8.177, 19.148], [1.641, 4.793, 20.681], [9.442, 4.899, 20.949], [9.722, 1.328, 23.046], [5.914, 1.328, 24.575], [7.058, 6.578, 24.148], [7.912, 3.081, 20.439], [3.107, 8.328, 24.52], [2.757, 10.038, 20.445], [3.106, 1.33, 24.515], [9.653, 9.797, 15.584], [8.354, 4.829, 24.518], [4.472, 4.829, 23.046], [0.547, 5.918, 16.166], [8.357, 8.328, 24.522], [8.306, 10.079, 22.564], [0.176, 4.86, 19.328], [5.586, 3.078, 22.761], [3.057, 6.578, 22.563], [5.915, 8.331, 24.572], [3.195, 4.66, 17.056], [0.333, 10.077, 22.76], [2.108, 0.53, 16.363], [4.474, 1.328, 23.044], [7.06, 10.078, 24.15], [5.586, 6.58, 22.758], [0.471, 10.251, 16.803], [6.068, 5.044, 16.867], [4.201, 9.788, 16.173], [10.124, 1.277, 17.563], [6.952, 1.295, 20.646], [4.104, 3.148, 18.873], [6.658, 6.022, 15.37], [1.076, 10.248, 18.984], [2.701, 5.59, 14.617], [1.696, 1.429, 20.67], [9.078, 9.456, 18.605], [0.25, 1.564, 19.347], [10.079, 7.536, 14.918], [5.598, 8.457, 17.143], [9.326, 3.962, 12.503], [7.584, 9.363, 16.769], [5.321, 6.749, 14.474], [3.404, 7.381, 13.484], [7.119, 9.92, 12.797], [6.904, 4.829, 20.54], [3.032, 7.806, 15.947], [7.96, 7.364, 15.802], [2.275, 6.233, 16.618], [9.508, 3.169, 19.142]]}, "structure_after_r2SCAN": {"cell_angstrom": [10.5, 10.5, 30.0], "elements": "Si O Si O Si O Si Si O O O Si O Si O O O Si O O O O Si O Si O O O O Si O O O O O O Si Si Si Si Si O O O O O Si O O O O O O O O O Si O O O Si Si O O O Si O Si O O Si Si O O Hf Hf O O Hf O Hf O O O O Hf Hf O Hf O Hf O O Hf O O O O O Hf O Hf O O O O Hf O O O O Hf O O Hf O O Hf Hf O O Hf O Hf Hf O Hf O O O Hf O O O Hf O O O O O O Hf Hf O Nb O Eu O O O Nb O O O O Nb Eu O O Eu O Eu O O O O Nb O", "tags": "010100001111110111111101100110010010111010000111100000100001010011010010121221122121122112221112211121211111221211112211122212121221221222121222111111111111111111111111", "positions_angstrom": [[3.743, 9.258, 7.522], [6.267, 4.677, 9.599], [0.996, 9.025, 6.68], [5.412, 3.03, 11.28], [5.669, 6.847, 7.688], [3.729, 0.395, 7.735], [1.188, 6.043, 6.361], [9.689, 3.949, 6.13], [4.541, 9.392, 13.55], [1.294, 8.081, 13.541], [0.619, 2.069, 11.39], [8.699, 1.195, 9.514], [1.152, 8.453, 10.836], [2.094, 4.969, 10.977], [6.398, 7.084, 9.113], [6.42, 10.298, 15.019], [4.131, 3.653, 13.477], [8.559, 5.226, 12.651], [0.626, 4.828, 10.148], [8.754, 10.372, 10.438], [7.485, 4.985, 13.893], [1.805, 4.167, 12.416], [3.985, 4.706, 6.482], [8.992, 1.164, 12.685], [2.58, 4.086, 13.83], [5.349, 4.508, 5.557], [6.988, 3.467, 7.39], [8.791, 2.524, 10.418], [3.206, 1.7, 11.902], [10.188, 5.199, 8.795], [9.614, 4.097, 7.757], [1.401, -0.089, 12.553], [8.946, 6.193, 9.08], [3.477, 3.138, 6.721], [2.684, 6.383, 11.457], [4.702, 2.614, 8.803], [4.536, 2.43, 12.471], [5.88, 10.319, 13.484], [4.93, 3.763, 9.916], [4.295, 1.884, 7.418], [9.599, 2.421, 11.818], [2.595, 9.152, 6.373], [4.532, 5.652, 7.733], [8.241, 4.316, 5.424], [0.747, 9.041, 8.291], [3.393, 4.304, 10.175], [0.709, 8.957, 12.323], [9.658, 6.251, 13.131], [9.594, 9.048, 12.446], [8.18, 1.117, 6.386], [0.695, 7.567, 6.014], [9.844, 1.242, 8.395], [0.072, 10.287, 6.192], [0.232, 5.026, 5.543], [2.006, 0.234, 10.029], [2.716, 5.594, 5.957], [6.854, 4.629, 6.239], [5.634, 1.477, 6.606], [7.288, 1.22, 8.797], [5.455, 1.348, 13.213], [9.772, 1.103, 6.744], [8.567, 10.223, 12.045], [5.046, 8.304, 7.185], [3.22, 8.6, 8.915], [7.741, 5.794, 11.352], [7.374, 5.904, 9.771], [6.85, 6.189, 6.749], [1.787, 9.186, 9.535], [0.929, 5.877, 7.972], [10.278, 2.436, 5.946], [1.834, 1.014, 11.448], [7.044, 1.832, 7.301], [4.021, 9.794, 18.447], [3.074, 2.974, 22.126], [5.465, 1.253, 18.734], [1.826, 6.465, 23.712], [5.929, 4.72, 24.136], [1.602, 2.812, 18.177], [2.864, 3.065, 20.072], [0.679, 4.716, 24.139], [1.826, 2.968, 23.712], [4.252, 1.142, 20.43], [8.324, 2.967, 22.126], [6.924, 8.277, 20.238], [6.608, 10.049, 18.384], [9.737, 8.216, 22.608], [7.076, 2.968, 23.713], [4.645, 1.326, 16.772], [2.912, 6.491, 20.051], [0.681, 8.216, 24.133], [4.488, 8.22, 22.608], [5.603, 9.969, 22.323], [4.205, 8.155, 20.469], [5.552, 4.679, 18.511], [1.707, 8.263, 20.248], [0.681, 1.218, 24.135], [8.323, 6.471, 22.126], [9.533, 1.139, 20.362], [6.657, 2.906, 18.431], [5.482, 8.179, 18.73], [3.122, 4.721, 24.084], [8.024, 6.438, 20.066], [0.352, 6.464, 22.323], [2.149, 2.976, 14.936], [4.188, 4.777, 20.42], [1.545, 6.514, 18.524], [8.023, 9.919, 19.982], [9.451, 8.225, 20.538], [0.354, 2.968, 22.322], [3.072, 9.967, 22.125], [4.032, 6.526, 18.321], [9.738, 4.716, 22.609], [0.662, 8.224, 16.876], [9.454, 6.476, 18.591], [3.033, 2.484, 16.63], [6.571, 6.453, 18.668], [8.373, 1.221, 24.084], [1.824, 9.966, 23.71], [0.185, 8.163, 18.885], [1.63, 4.65, 20.07], [9.437, 4.777, 20.472], [9.738, 1.218, 22.608], [5.93, 1.218, 24.138], [7.074, 6.469, 23.711], [8.012, 3.009, 20.006], [3.123, 8.218, 24.083], [2.805, 9.974, 20.015], [3.122, 1.22, 24.078], [9.818, 9.6, 15.142], [8.37, 4.719, 24.081], [4.488, 4.719, 22.609], [0.716, 5.364, 16.558], [8.373, 8.219, 24.084], [8.322, 9.97, 22.127], [0.181, 4.858, 18.639], [5.602, 2.968, 22.324], [3.073, 6.468, 22.126], [5.931, 8.221, 24.135], [3.526, 4.473, 16.792], [0.35, 9.967, 22.322], [2.277, 0.427, 15.977], [4.49, 1.218, 22.607], [7.076, 9.968, 23.713], [5.602, 6.47, 22.321], [0.62, 10.092, 16.359], [6.164, 4.913, 16.619], [4.324, 9.677, 15.916], [10.141, 1.092, 17.067], [7.009, 1.215, 20.227], [4.147, 2.947, 18.58], [6.688, 6.057, 15.23], [1.17, 10.133, 18.561], [2.481, 5.574, 14.547], [1.722, 1.331, 20.253], [9.145, 9.464, 18.335], [0.256, 1.468, 18.865], [10.367, 7.047, 14.92], [5.817, 8.183, 16.749], [9.301, 3.79, 12.549], [7.789, 9.308, 16.386], [5.299, 6.718, 14.285], [3.413, 7.343, 13.244], [7.056, 9.83, 12.469], [6.912, 4.651, 20.194], [3.058, 7.694, 15.85], [8.188, 7.228, 15.614], [2.559, 6.101, 16.672], [9.56, 3.102, 18.629]]}, "run_times": ["melt and quench of 2 cells with the learned potential PET-MAD, 64 runs (168 atoms): 2,501 to 6,194 s each on 4 vCPUs (AMD EPYC, Intel Xeon).", "r²SCAN relaxation in VASP, 128 runs (168 atoms): 1,434 to 18,487 s each on 16 vCPUs (AMD EPYC, Intel Xeon).", "HSE06 single point in VASP, 4 runs (168 atoms): 1,682 to 2,807 s each on 16 vCPUs (AMD EPYC, Intel Xeon)."]}